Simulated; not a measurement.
{"formula": "CdPd3O4", "space_group": "Pm-3n", "property": "surface energy and work function", "of": {"face": "(1 1 0)", "terminations": ["Pd, with CdO2 at 1.02 Å beneath it as cut", "PdO2, with Pd at 1.02 Å beneath it as cut"]}, "method": {"name": "r²SCAN on a slab", "program": "dft", "known_error": "In our r²SCAN tests, work functions were 0.2 eV too low on average and up to 0.7 (37 faces of 16 crystals), and five elements' mean surface energies within 21% of measurement; compounds' are untested."}, "notes": ["The surface stress is rough: in our test on one face of a metal, it went from 0.8 to 1.9 N/m with the mesh and the thickness.", "The cut breaks 12.8 Pd–O (2.04 Å), 8.5 Cd–O (2.49 Å) and 4.3 Pd–Pd (2.88 Å) bonds per nm², for the two new faces together.", "The slab's two sides differ, so its energy and stress are their means, and any pair of numbers is in the order of the terminations.", "The slab is bare and stoichiometric. A learned potential (PET-OMat) chose its cut and starting positions, from which r²SCAN relaxed it, with its middle held. A reconstruction may have been missed, and no other thickness was tried."], "caution": "The crystal's structure or ground state is in some doubt; see the notes after the results.", "structure": {"cell": {"a": 5.758}, "sites": [["Cd", "2a", 0, 0, 0], ["Pd", "6c", 0.25, 0, 0.5], ["O", "8e", 0.25, 0.25, 0.25]], "relaxed_in": "r²SCAN", "starting_structure": "a measured one from the Crystallography Open Database", "slab": {"atoms": 96, "thickness_A": 12.2, "surface_cell": {"a": 9.97, "b": 9.97, "gamma": 70.5}}}, "values": {"mean_surface_energy_J_per_m2": 1.66, "work_function_eV": [4.26, 5.94], "mean_tensile_surface_stress_averaged_over_directions_N_per_m": -0.2, "outer_atoms_move_out_from_slab_middle_A": [{"Pd": {"least": -0.65, "greatest": -0.25}}, {"Pd": -0.13, "O": -0.14}]}, "ground_state": {"method": "r²SCAN", "program": "dft", "energy_above_hull_meV_per_atom": 0, "magnetic_order": "none"}, "notes_on_the_results": {"notes": ["Relaxing doubles the face's cell.", "Another cut of this face gives 1.52 J/m².", "The remaining notes are on the crystal's structure and ground state.", "The ground state's bands, in r²SCAN, touch or overlap only slightly, and that functional can close a real gap."]}, "run_times": {"this_property": ["The learned potential PET-OMat, first guess at the structure, which DFT may not use (16 atoms): 12 s on 4 vCPUs (Intel Xeon).", "The learned potential PET-OMat, screening and relaxations of candidate slabs, 4 runs (at most 112 atoms): from 58 s (1 face) to 6.3 min (7 faces) on 16 vCPUs, summing to 13 min.", "r²SCAN relaxation in a fixed cell, 4 runs (cell with vacuum): from 1.7 min (48 atoms, 35 k-points, 6 steps) to 11 min (96 atoms, 16 k-points, 6 steps) on 16 vCPUs (Intel Xeon), summing to 17 min.", "r²SCAN single point, 6 runs: from 32 s (64 atoms, 49 k-points, cell with vacuum) to 11 min (96 atoms, 36 k-points, cell with vacuum) on 16 vCPUs, summing to 19 min.", "r²SCAN single point, 2 runs (16 atoms): 2.9 min (980 k-points) and 3.4 min (1,120 k-points) on 4 vCPUs (Intel Xeon).", "Together these used 14 vCPU-hours.", "These runs were for 4 cuts of its faces together."]}}